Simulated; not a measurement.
{"material": "amorphous Al₂SiO₅", "defect": "electrons trapped by the film itself, singly and as a closed-shell pair", "method": "These results are calculated by density functional theory, in the hybrid HSE06 unless a key names another functional. The film is modelled by 6 periodic cells, with no surface, which were chosen from 8 for a low energy, a wide gap and few dangling bonds. First the learned potential PET-MAD-S 1.6 quenched them from the melt at about 70 K/ps, with springs to keep hot anions from pairing. r²SCAN then aged each by keeping whichever of over 100 local disturbances lowered it, and r²SCAN+rVV10 relaxed it to zero stress. Plain r²SCAN then relaxed its atoms once more. Each site is one cell, with the deepest trap that was found in it at each charge. A pair can lie elsewhere than a single carrier, or switch several bonds, so U needn't be one trap's. Our plane-wave PAW DFT code relaxed each charge at fixed volume and spin, first in r²SCAN (500 eV) from distorted starts and from the neighbouring charges' structures, and then in HSE06 (450 eV) from the best of those, at the k-point (¼, ¼, ¼), with Γ too for the band edges. Spin–orbit coupling and zero-point motion are left out. Charged cells have Kumagai and Oba's correction, and vertical levels that of Gake et al., both in our own code, with the film's dielectric constants from perturbation theory in r²SCAN, at Γ in one to three of its cells.", "known_error": "In our tests, mostly on vacancies, H and main-group guests in oxides and nitrides, a site's thermodynamic level in HSE06 moved by 0.05 eV in VASP at the same structures (root mean square), by 0.2 in a cell four times as large, and by 0.2 with 60% more starts, which moved a mean of six sites by 0.1. Most hardly moved, and a few by 1 eV or more. Those starts moved HSE06's vertical levels by 0.4 eV, and formation energies in both HSE06 and r²SCAN by 0.2, apart from two sites in Si₃N₄. Where we compared them, HSE06's gaps of such cells lay from about 1.5 eV under measured ones (SiO₂ and AlN) to about 1 over (Nb₂O₅), so whether a level near an edge is in a real film's gap isn't settled.", "check_against_measurements": "In HSE06, eleven vertical levels in amorphous oxides were 0.9 eV from measured absorption, photoemission and detrapping energies (root mean square), which misses our bar of 0.6, though an absorption also has the attraction that these leave out. The error in a change was 1.2 eV, against 2.1 for predicting none. HSE06's thermodynamic levels in two silicate glasses failed against redox potentials in melts: under 80% of pairs were in order, and changes were worse than predicting none. A melt compensates each charge and these cells don't, and the errors follow the defect's charge, by about 1 eV for each unit.", "warnings": ["Some of these results are doubtful; see the notes after them."], "definitions": "A level is the Fermi level at which two relaxed charges are equal in energy, whatever barrier lies between them. A vertical level keeps the atoms of its first charge, and has no attraction between electron and hole. Each method's edges are its own highest filled and lowest empty levels of the same cell with nothing added. They can be tail states, and they and the film's own traps can lie on the miscoordinated atoms that a fast quench leaves. U is the level at which a charge gains an electron less that at which it loses one. A carrier counts as spread if under about half of it lies in a sphere of 15 atoms' volume. So small a cell can't hold a shallow, hydrogen-like state. A state with no unpaired electron is spin-restricted. Each method has its own state of each charge, which is the lowest that it found, except that one with a spread carrier has to be 0.7 eV lower to count. Charges that weren't tried can be lower, as the film itself can trap further carriers. A bond is any contact within 0.45 Å of the covalent radii's sum that no third atom bridges at over 80°. An atom's spin or share is that in its Voronoi cell.", "charges_tried": ["0", "−1", "−2"], "site": "5 of 6", "the_host_cells_atoms_by_number_of_bonds_in_r2scan": {"Al": {"4": 16, "5": 10, "6": 2}, "O": {"2": 27, "3": 42, "4": 1}, "Si": {"4": 12, "5": 2}}, "structure_before_relaxing_made_from_the_r2scan_host": {"lattice_angstrom": [[11.009, -0.311, -0.228], [-0.307, 11.011, 0.206], [-0.23, 0.211, 10.823]], "positions_angstrom": {"Al1": [6.0, 6.7, 10.81], "Al2": [8.06, 6.81, 1.91], "Al3": [0.37, 4.8, 1.29], "Al4": [4.64, 6.06, 7.25], "Al5": [0.9, 2.07, 6.9], "Al6": [4.63, 9.27, 8.98], "Al7": [7.12, 8.75, 8.77], "Al8": [1.11, 8.43, 4.56], "Al9": [6.62, 0.71, 7.56], "Al10": [6.3, 3.85, 6.67], "Al11": [0.59, 6.85, 8.9], "Al12": [0.05, 7.91, 0.75], "Al13": [3.4, 9.08, 6.55], "Al14": [-0.31, 6.62, 5.74], "Al15": [2.68, 6.53, 0.57], "Al16": [4.84, 7.39, 2.57], "Al17": [1.22, 1.0, 9.64], "Al18": [4.71, 1.25, 10.15], "Al19": [0.21, 3.63, 4.38], "Al20": [6.1, 2.86, 4.04], "Al21": [9.0, 5.83, 9.9], "Al22": [4.12, 9.52, 1.2], "Al23": [1.09, 2.27, 1.63], "Al24": [0.47, 10.27, 6.88], "Al25": [3.29, 3.5, 5.77], "Al26": [4.14, 1.19, 2.29], "Al27": [9.71, 8.65, 3.17], "Al28": [2.98, 5.96, 4.7], "O29": [5.08, 4.39, 8.02], "O30": [6.64, 10.28, 4.28], "O31": [3.37, 5.22, 1.55], "O32": [9.57, 10.31, 3.63], "O33": [1.33, 3.64, 0.29], "O34": [3.64, 7.84, 1.3], "O35": [0.73, 3.86, 2.71], "O36": [11.27, 4.82, 8.83], "O37": [3.42, 10.2, 7.92], "O38": [9.53, 7.81, 12.54], "O39": [-0.74, 7.38, 10.05], "O40": [7.59, 7.9, 7.38], "O41": [7.44, 3.87, 5.0], "O42": [5.1, 1.23, 8.37], "O43": [0.92, 9.38, 3.14], "O44": [0.21, 7.14, 7.27], "O45": [4.15, 7.03, 4.07], "O46": [3.03, 1.08, 9.53], "O47": [4.92, 1.11, 3.83], "O48": [6.05, 10.01, 8.21], "O49": [10.23, 1.93, 3.92], "O50": [1.41, 6.71, 4.77], "O51": [5.23, 3.67, 2.74], "O52": [3.39, 5.31, 6.29], "O53": [10.36, 1.86, 0.96], "O54": [8.44, 0.55, 7.99], "O55": [6.32, 5.76, 6.58], "O56": [4.77, 2.99, 10.34], "O57": [8.71, 6.09, 5.76], "O58": [4.83, 5.66, 10.19], "O59": [2.82, 4.45, 9.2], "O60": [7.4, 10.8, 1.78], "O61": [1.57, 0.4, 7.8], "O62": [1.4, 3.33, 5.67], "O63": [1.69, 9.21, 6.05], "O64": [8.33, 5.56, 3.1], "O65": [8.27, 5.51, 8.35], "O66": [9.5, 4.51, 11.1], "O67": [4.2, 7.79, 7.51], "O68": [3.07, 4.32, 4.02], "O69": [7.25, 2.01, 3.01], "O70": [2.05, 7.24, 9.79], "O71": [1.07, 2.61, 8.75], "O72": [1.05, 0.82, 2.86], "O73": [1.0, 6.44, 1.28], "O74": [7.39, 2.65, 7.45], "O75": [6.27, 0.85, 5.9], "O76": [1.58, 0.84, 0.61], "O77": [9.24, 2.78, 9.27], "O78": [4.27, 9.83, 5.28], "O79": [5.08, 3.29, 5.51], "O80": [5.79, 8.08, 9.75], "O81": [0.28, 11.6, 5.72], "O82": [7.87, 8.38, 2.93], "O83": [10.21, 4.68, 4.69], "O84": [-0.73, 11.54, 9.81], "O85": [3.08, 2.0, 6.83], "O86": [10.14, 2.19, 6.81], "O87": [8.45, 9.37, 9.63], "O88": [7.81, 2.2, 0.4], "O89": [6.2, 6.7, 1.74], "O90": [7.98, 6.28, 0.12], "O91": [10.38, 7.8, 4.56], "O92": [9.98, 9.68, 7.44], "O93": [5.42, 9.14, 2.36], "O94": [0.95, 9.41, 0.73], "O95": [3.01, 2.53, 2.1], "O96": [3.02, 10.62, 2.09], "O97": [5.51, 1.0, 1.14], "O98": [4.38, 10.29, 10.47], "Si99": [3.69, 4.0, 2.53], "Si100": [7.77, 6.37, 7.09], "Si101": [7.14, 1.33, 1.6], "Si102": [8.93, 2.17, 7.82], "Si103": [6.91, 9.68, 2.84], "Si104": [8.55, 4.94, 4.53], "Si105": [4.4, 4.27, 9.52], "Si106": [9.3, 10.37, 8.72], "Si107": [1.29, 10.52, 1.91], "Si108": [3.41, 0.83, 7.93], "Si109": [1.3, 4.02, 9.49], "Si110": [9.34, 2.64, 0.05], "Si111": [5.34, 10.96, 4.97], "Si112": [10.85, 0.48, 3.82]}}, "gap_in_hse06_ev": 5.68, "gap_in_r2scan_ev": 4.56, "levels": [{"charges": "0/−1", "above_valence_edge_in_hse06_ev": 5.5, "below_conduction_edge_in_hse06_ev": 0.18, "above_valence_edge_in_r2scan_ev": 4.6}, {"charges": "−1/−2", "above_valence_edge_in_hse06_ev": 5.46, "below_conduction_edge_in_hse06_ev": 0.22, "above_valence_edge_in_r2scan_ev": 4.68}, {"charges": "0/−2", "above_valence_edge_in_hse06_ev": 5.48, "below_conduction_edge_in_hse06_ev": 0.2, "above_valence_edge_in_r2scan_ev": 4.64}], "vertical_levels": [{"from_charge": "−1", "to_charge": "0", "above_valence_edge_in_hse06_ev": 3.5, "below_conduction_edge_in_hse06_ev": 2.18}, {"from_charge": "−1", "to_charge": "−2", "above_valence_edge_in_hse06_ev": 6.79, "below_conduction_edge_in_hse06_ev": -1.11, "notes_on_hse06": ["Here it lies within the conduction band."]}, {"from_charge": "−2", "to_charge": "−1", "above_valence_edge_in_hse06_ev": 3.65, "below_conduction_edge_in_hse06_ev": 2.03}], "u_by_charge_in_hse06_ev": {"−1": -0.04}, "states_in_hse06": [{"charge": "0", "unpaired_electrons": 0, "lowest_of_the_charges_tried_at_fermi_levels": "below 5.48 eV", "unpaired_electrons_tried_in_either_method": [0], "starts": {"HSE06": 1, "r²SCAN": 2}, "largest_force_ev_per_angstrom": 0.049}, {"charge": "−1", "unpaired_electrons": 1, "carriers": "bound", "correction_included_in_hse06_ev": 0.23, "atoms_with_most_spin": [{"atom": "Al13", "spin": 0.24, "bonds": "O at 1.72, O at 1.81, O at 1.86, O at 1.86 Å"}, {"atom": "Al8", "spin": 0.22, "bonds": "O at 1.78, O at 1.80, O at 1.81, O at 1.84 Å"}], "other_minima": [{"uncorrected_energy_over_this_in_hse06_ev": 0.41, "unpaired_electrons": 1}, {"uncorrected_energy_over_this_in_hse06_ev": 0.54, "unpaired_electrons": 1}], "unpaired_electrons_tried_in_either_method": [1], "starts": {"HSE06": 6, "r²SCAN": 12}, "largest_force_ev_per_angstrom": 0.012, "relaxed_positions_of_atoms_that_moved_over_0.15_angstrom": {"Al13": [3.31, 8.97, 6.44], "O45": [4.36, 6.79, 3.99], "O50": [1.33, 6.58, 4.7], "O63": [1.55, 9.27, 6.11]}}, {"charge": "−2", "unpaired_electrons": 0, "carriers": "bound", "lowest_of_the_charges_tried_at_fermi_levels": "above 5.48 eV", "correction_included_in_hse06_ev": 0.95, "trapped_pairs": [{"what": "a pair of electrons", "mainly_on": [{"atom": "Al13", "share": 0.21, "bonds": "O at 1.74, O at 1.84, O at 1.91, O at 2.01 Å"}, {"atom": "Al8", "share": 0.18, "bonds": "O at 1.82, O at 1.84, O at 1.86, O at 1.89 Å"}, {"atom": "Al28", "share": 0.16, "bonds": "O at 1.74, O at 1.79, O at 1.82, O at 2.02 Å"}]}], "unpaired_electrons_tried_in_either_method": [0], "starts": {"HSE06": 1, "r²SCAN": 19}, "largest_force_ev_per_angstrom": 0.018, "relaxed_positions_of_atoms_that_moved_over_0.15_angstrom": {"Al6": [4.57, 9.22, 8.83], "Al8": [1.3, 8.3, 4.6], "Al13": [3.27, 8.85, 6.3], "Al27": [9.89, 8.66, 3.18], "Al28": [3.02, 6.27, 4.78], "O45": [4.51, 6.59, 3.93], "O50": [1.24, 6.44, 4.65], "O58": [4.95, 5.57, 10.23], "O63": [1.5, 9.28, 6.12], "O89": [6.31, 6.76, 1.63], "O92": [9.87, 9.77, 7.45]}}], "notes_on_the_results": {"warnings": ["HSE06 often shares a hole between two O in silica, as at five of our six sites of Al there, where spin resonance finds it on one."]}}